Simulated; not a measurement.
{"material": "amorphous Al₅₂Hf₄₈ oxide", "family": "optical oxide films and glasses", "design": {"base": "Al", "second": "Hf", "second_percent": 48, "third": null, "third_percent": 0, "fourth": null, "fourth_percent": 0}, "nominal_atomic_percent": {"Al": 18.98, "Hf": 17.52, "O": 63.5}, "method": "One cell of this glass, which learned potentials quenched from the melt and DFT then relaxed. One cell's values scatter about the glass's. Springs kept the hot anions from pairing. So fast a quench leaves more disorder than a real glass has, and the composition may really crystallise or unmix. VASP then calculated the cells in r²SCAN+rVV10 at one k-point, without spin. A cell counts as relaxed if no force is over 0.15 eV/Å. A learned potential proposes how the ions follow a strain or a field, and directions in which it slides are pinned. That can leave one cell's modulus a fifth too high. The moduli are Voigt's averages, an upper bound. Neighbours are counted within 1.32 times the cation's usual distance to its three nearest anions, and their means are over the cations. The mean bond length averages each kind of bond's median. The formation energy is from the elements' crystals and molecules, whose runs had their own cutoff and k-meshes, with no correction. The electrons' responses are plain r²SCAN's. The spectrum is of independent electrons on a finer mesh, with the empty bands raised by HSE06's shift. Tauc's line is fitted where α is 30,000 to 200,000 per cm, and no gap is given where it ends well below the cells' lowest transitions. The index is at 633 nm, from ε∞ in a finite field, with that spectrum's dispersion.", "check_against_measurements": {"summary": "Against measurements on dense films and bulk glasses of oxides and oxynitrides, this method's mean error, and its root-mean-square error in a change, were: density 1% low and 5% (45 cases); Young's modulus 18% low and 21% (29 cases); index 1% high and 3% (34 cases); dielectric constant κ 3% low and 37% (76 cases); Tauc gap 13% low and 23% (31 cases, and 1 with no value). Over amorphous materials of all sorts, they were 1% high and 2% for 50 bond lengths, and 1% high and 13% for 53 coordination numbers. No formation energy or thermal conductivity was compared.", "properties": {"density": {"bar": "met", "least_change_taken_as_resolved": "12%"}, "Young's modulus": {"bar": "missed, with an error in a change of 21% (23% among films), against a bar of 11% and 64% for predicting no change", "least_change_taken_as_resolved": "26%"}, "refractive index": {"bar": "missed, with an error in a change of 4.1% among films, against a bar of 3.5% and 19% for predicting no change", "least_change_taken_as_resolved": "7%"}, "dielectric constant κ": {"bar": "missed, with an error in a change of 37% (45% among films), against a bar of 15% and 90% for predicting no change", "least_change_taken_as_resolved": "57%"}, "Tauc gap": {"bar": "missed, with an error in a change of 23%, against a bar of 9% and 39% for predicting no change", "least_change_taken_as_resolved": "26%"}, "mean bond length": {"bar": "missed, with an error in a change of 2.7% among films, against a bar of 2% and 22% for predicting no change", "least_change_taken_as_resolved": "4%"}, "mean coordination number": {"bar": "missed, with an error in a change of 13% (15% among films), against a bar of 10% and 69% for predicting no change", "least_change_taken_as_resolved": "17%"}}}, "atoms_in_the_cell": {"Al": 18, "Hf": 17, "O": 61}, "density_g_per_cm3": 6.75, "youngs_modulus_gpa": 168.041, "mean_coordination": 5.6, "mean_bond_length_angstrom": 1.999, "formation_energy_ev_per_atom": -3.477, "static_dielectric_constant": 13.879, "refractive_index": 1.905, "tauc_gap_ev": 5.651, "bulk_modulus_gpa": 124.741, "shear_modulus_gpa": 65.873, "electronic_dielectric_constant": 3.546, "hse06_gap_between_levels_at_gamma_ev": 5.32, "failures": [], "structure_from_the_learned_potential": {"cubic_cell_side_angstrom": 10.369, "positions_angstrom": {"Al": [[9.09, 7.95, 8.901], [2.007, 7.374, 4.252], [3.611, 7.414, 10.035], [10.065, 8.797, 4.953], [0.983, 5.39, 10.08], [4.696, 7.422, 5.221], [3.796, 5.934, 2.617], [1.219, 2.622, 8.487], [8.246, 9.808, 0.334], [8.84, 6.549, 1.028], [8.831, 2.184, 0.669], [6.136, 9.911, 4.957], [7.35, 8.172, 3.028], [3.148, 9.505, 5.961], [0.341, 1.122, 2.094], [7.276, 5.069, 3.319], [9.861, 10.182, 7.792], [4.942, 3.544, 3.69]], "Hf": [[3.215, 0.009, 9.625], [8.651, 4.602, 8.724], [5.834, 5.379, 0.25], [2.377, 4.555, 5.393], [0.806, 4.414, 2.53], [7.712, 7.304, 6.038], [1.166, 6.894, 7.506], [3.861, 1.737, 6.607], [6.088, 9.213, 8.023], [5.961, 0.701, 1.871], [9.555, 4.834, 5.304], [0.543, 1.618, 5.617], [6.049, 2.293, 9.288], [3.255, 2.697, 1.107], [2.721, 9.256, 2.45], [8.175, 2.233, 3.875], [4.958, 5.086, 7.477]], "O": [[4.706, 0.383, 5.445], [6.667, 3.565, 4.219], [2.115, 6.59, 9.368], [7.892, 5.406, 0.091], [9.98, 1.142, 3.691], [9.927, 10.186, 6.022], [7.547, 6.593, 2.226], [0.141, 1.422, 7.817], [4.621, 8.846, 9.401], [4.129, 3.413, 5.297], [8.425, 9.777, 8.806], [5.495, 5.055, 2.702], [6.513, 4.346, 8.727], [7.589, 2.303, 1.906], [2.546, 8.881, 0.401], [2.014, 2.837, 6.851], [0.718, 5.119, 6.606], [4.539, 1.233, 0.176], [8.907, 8.117, 0.291], [0.032, 5.8, 1.227], [4.829, 6.254, 9.087], [9.76, 7.409, 6.174], [3.599, 6.16, 4.502], [6.918, 0.675, 0.025], [2.072, 0.882, 1.942], [9.035, 4.24, 3.25], [5.676, 0.84, 7.935], [9.915, 6.309, 8.962], [5.811, 6.255, 6.098], [4.438, 6.624, 1.063], [9.097, 2.851, 5.636], [3.092, 5.612, 7.028], [0.947, 5.824, 4.181], [0.943, 8.781, 3.709], [6.033, 8.189, 4.25], [4.572, 9.746, 2.207], [8.534, 8.49, 4.228], [0.982, 3.341, 4.417], [4.958, 3.629, 0.302], [3.019, 4.242, 2.936], [8.199, 2.709, 9.491], [7.466, 7.556, 8.14], [3.018, 0.081, 7.656], [2.504, 7.17, 2.499], [0.291, 3.971, 9.124], [9.569, 0.528, 0.841], [2.037, 4.327, 0.744], [4.656, 2.207, 2.59], [0.291, 8.69, 8.328], [7.997, 5.968, 4.607], [2.238, 0.641, 5.366], [4.613, 8.503, 6.68], [4.558, 3.088, 7.944], [7.127, 9.344, 6.291], [10.351, 2.786, 1.503], [1.918, 8.048, 6.081], [7.271, 9.403, 1.811], [6.855, 0.697, 3.863], [8.352, 5.228, 6.91], [3.46, 8.634, 4.366], [2.25, 1.903, 9.729]]}}, "structure_relaxed_by_dft": {"cubic_cell_side_angstrom": 10.342, "positions_angstrom": {"Al": [[9.072, 7.926, 8.868], [1.998, 7.349, 4.24], [3.606, 7.407, 10.008], [10.035, 8.768, 4.946], [0.981, 5.389, 10.059], [4.676, 7.397, 5.219], [3.785, 5.913, 2.602], [1.22, 2.624, 8.467], [8.226, 9.781, 0.328], [8.816, 6.534, 1.03], [8.832, 2.191, 0.655], [6.116, 9.875, 4.951], [7.323, 8.147, 3.02], [3.148, 9.485, 5.95], [0.348, 1.107, 2.085], [7.256, 5.039, 3.296], [9.831, 10.162, 7.766], [4.918, 3.527, 3.683]], "Hf": [[3.193, 0.017, 9.611], [8.625, 4.588, 8.692], [5.831, 5.381, 0.265], [2.366, 4.537, 5.388], [0.808, 4.411, 2.524], [7.674, 7.27, 6.024], [1.169, 6.862, 7.477], [3.863, 1.735, 6.595], [6.112, 9.218, 8.033], [5.941, 0.685, 1.852], [9.521, 4.825, 5.279], [0.539, 1.618, 5.602], [6.025, 2.3, 9.264], [3.257, 2.7, 1.111], [2.709, 9.218, 2.446], [8.151, 2.211, 3.859], [4.928, 5.07, 7.473]], "O": [[4.694, 0.391, 5.422], [6.646, 3.543, 4.2], [2.114, 6.579, 9.344], [7.892, 5.372, 0.099], [9.957, 1.134, 3.678], [9.894, 10.162, 6.003], [7.502, 6.573, 2.206], [0.145, 1.425, 7.794], [4.612, 8.839, 9.376], [4.136, 3.421, 5.308], [8.395, 9.744, 8.768], [5.478, 5.032, 2.682], [6.494, 4.354, 8.707], [7.574, 2.288, 1.88], [2.533, 8.844, 0.395], [2.012, 2.837, 6.837], [0.702, 5.082, 6.597], [4.533, 1.237, 0.177], [8.886, 8.095, 0.284], [0.031, 5.796, 1.231], [4.804, 6.241, 9.076], [9.733, 7.372, 6.156], [3.588, 6.138, 4.487], [6.883, 0.646, 10.333], [2.079, 0.865, 1.922], [9.006, 4.222, 3.228], [5.661, 0.869, 7.888], [9.893, 6.287, 8.932], [5.786, 6.226, 6.084], [4.439, 6.634, 1.071], [9.062, 2.833, 5.618], [3.071, 5.631, 7.008], [0.945, 5.811, 4.18], [0.936, 8.765, 3.697], [6.017, 8.158, 4.244], [4.565, 9.692, 2.191], [8.51, 8.459, 4.214], [0.971, 3.339, 4.403], [4.935, 3.641, 0.303], [3.026, 4.209, 2.942], [8.178, 2.695, 9.456], [7.442, 7.521, 8.14], [3.011, 0.076, 7.645], [2.479, 7.129, 2.484], [0.291, 3.961, 9.122], [9.55, 0.53, 0.827], [2.046, 4.348, 0.755], [4.646, 2.186, 2.59], [0.293, 8.671, 8.296], [7.961, 5.95, 4.578], [2.238, 0.647, 5.353], [4.616, 8.494, 6.663], [4.514, 3.093, 7.962], [7.111, 9.316, 6.283], [0.004, 2.776, 1.505], [1.904, 8.034, 6.052], [7.257, 9.371, 1.798], [6.84, 0.677, 3.849], [8.313, 5.223, 6.88], [3.457, 8.604, 4.352], [2.249, 1.915, 9.708]]}}, "run_times": ["melt and quench on the learned potential PET-MAD-S 1.6, 6 runs (96 to 104 atoms): 3,528 to 4,464 s each on 4 vCPUs (Intel Xeon).", "r²SCAN+rVV10 relaxation in VASP, 6 runs (96 to 104 atoms): 186 to 567 s each on 16 vCPUs (AMD EPYC, Intel Xeon).", "r²SCAN response to a field in VASP, 4 runs (96 to 104 atoms): 713 to 1,488 s each on 16 vCPUs (AMD EPYC, Intel Xeon).", "r²SCAN+rVV10 force constants in VASP, 4 runs (96 to 104 atoms): 436 to 509 s each on 16 vCPUs (Intel Xeon).", "r²SCAN+rVV10 elastic constants in VASP, 6 runs (96 to 104 atoms): 634 to 1,159 s each on 16 vCPUs (AMD EPYC, Intel Xeon).", "HSE06 levels in VASP, 4 runs (96 to 104 atoms): 112 to 188 s each on 16 vCPUs (AMD EPYC, Intel Xeon).", "r²SCAN optical spectrum in VASP, 4 runs (96 to 104 atoms): 431 to 825 s each on 16 vCPUs (AMD EPYC, Intel Xeon)."]}